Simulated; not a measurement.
{"formula": "TlCuTcF6", "space_group": "P312", "property": "relaxed structure and formation energy", "method": {"name": "r²SCAN", "program": "our DFT code", "known_error": "On oxides and halides in our tests, it missed measured formation enthalpies by 0.07 eV per atom and volumes by 1% on average. Its competing phases and elements may have used any of our builds. Put on one zero, their energies agreed within 0.13 meV per atom in nine of ten, but about one magnetic run in fifty ended in another state."}, "notes": ["A learned potential took the relaxation's first steps, and DFT finished it. No distortion of lower symmetry was looked for, except any that an order of spins or orbitals brings, so the crystal may be unstable against one.", "The values with spin–orbit coupling rest on a further run, with no atom moved and the spins started along c. All the others leave it out. In our tests on six compounds, our DFT code and VASP differed by 0.01 eV per atom on average in the coupling's effect on the formation energy.", "The hull is built from a list of measured and predicted phases of these elements, in the same method. Most of those were relaxed by a learned potential and then loosely by DFT, which in a few left the potential's cell as it was.", "In our tests the cohesive energies of 22 transition metals missed by 0.4 eV per atom on average, and a compound carries its elements' errors in proportion.", "Without spin–orbit coupling, which lowers free atoms of Tl, Pb, Bi and Po, the cohesive energy is too high.", "The density takes Tc's mass number as 98.", "The formation energy is relative to hcp Tl, fcc Cu, hcp Tc and F₂ molecules.", "Our list of phases has no other structure of this formula, so none was compared.", "Technetium has no stable isotope, so this crystal is radioactive.", "r²SCAN can choose the wrong magnetic order, or give one to a crystal that really has none."], "caution": "Some of these results are doubtful; see the notes after them.", "structure": {"cell": {"a": 5.596, "c": 5.865}, "sites": [["Tl", "1a", 0, 0, 0], ["Cu", "1d", "1/3", "2/3", 0.5], ["Tc", "1f", "2/3", "1/3", 0.5], ["F", "6l", 0.386, 0.0328, 0.6845]], "relaxed_in": "r²SCAN", "before_relaxation": {"source": "a calculated one from the Alexandria database", "space_group": "P312", "cell": {"a": 5.702, "c": 5.863}, "sites": [["Tl", "1a", 0, 0, 0], ["Cu", "1d", "1/3", "2/3", 0.5], ["Tc", "1f", "2/3", "1/3", 0.5], ["F", "6l", 0.3874, 0.0309, 0.6857]]}}, "values": {"formation_energy_eV_per_atom": -2.056, "energy_above_hull_meV_per_atom": 98, "cohesive_energy_eV_per_atom": 4.0, "band_gap_eV": 0.44, "gap_is_direct": true, "least_direct_gap_eV": 0.44, "density_g_per_cm3": 5.01, "volume_Å3_per_atom": 17.67, "magnetic_order": "ferromagnetic", "kind_of_order_is_decided_in_this_method": false, "net_moment_μB_per_formula_unit": 3.0, "formation_energy_with_spin_orbit_eV_per_atom": -2.033, "band_gap_with_spin_orbit_eV": 0.43, "dimensions_of_bonding": 3, "is_polar": false, "nearest_neighbours_Å": {"Tc–F": 1.96, "Cu–F": 2.2, "Tl–F": 2.78}, "neighbours": {"Tl": "6 F at 2.78 Å [TlF₆ octahedron, angles 81 to 104°]", "Cu": "6 F at 2.20 Å [CuF₆ octahedron, angles 73 to 98°]", "Tc": "6 F at 1.96 Å [TcF₆ octahedron, angles 84 to 92°]", "F": "1 Tc at 1.96 Å, 1 Cu at 2.20 Å (Tc–F–Cu 102°) and 1 Tl at 2.78 Å"}, "shortest_distances_of_other_pairs_Å": {"Cu–Tc": 3.23}, "lowest_mixture_of_other_formulas": [{"formula": "Tl2TcF6", "space_group": "P-3m1", "share_of_atoms": 0.5, "formation_energy_eV_per_atom": -2.334, "structure_is_from": "OQMD"}, {"formula": "CuTcF6", "space_group": "R-3", "share_of_atoms": 0.444, "formation_energy_eV_per_atom": -2.222, "structure_is_from": "OQMD"}, {"formula": "Cu", "share_of_atoms": 0.056}], "energy_above_that_mixture_meV_per_atom": 98}, "notes_on_the_results": {"notes": ["Another state ties with parallel spins, which are shown by convention.", "The lowest orders that were compared lie within 1 meV per magnetic atom of each other, so in this method the crystal would order only below about 10 K, if at all, unless other pairs of spins couple more strongly.", "Through its 6 F, Tl shares corners with 6 Cu and 6 Tc. Through its 6 F, Cu shares edges with 3 Tc, and corners with 6 Tl. Through its 6 F, Tc shares edges with 3 Cu, and corners with 6 Tl.", "The magnetic order is undecided, since the lowest states are too close to rank with confidence.", "The band gap is direct, at A. Both edges of the gap belong to the minority spin.", "Spin–orbit coupling changes the gap by at most a third, and on average narrows the direct gaps by under a third of the least one, so the bands are taken not to be inverted by it.", "Without a U, the gap in r²SCAN of a compound with moments on an open d shell can be several times too narrow."]}, "run_times": {"relaxation_and_ground_state": ["The learned potential PET-MAD, first guess at the structure, which DFT may not use (9 atoms): 15 s on 4 vCPUs (AMD EPYC).", "Our DFT code, r²SCAN single point, 6 runs: from 7 s (9 atoms, 81 k-points, light settings) to 76 s (9 atoms, 384 k-points, spin-polarised) on 4 vCPUs, summing to 2.1 min.", "Our DFT code, r²SCAN single point, 2 runs (18 atoms, 48 k-points, spin-polarised, light settings): 13 to 27 s each on 16 vCPUs (Intel Xeon).", "Our DFT code, r²SCAN relaxation, 4 runs (spin-polarised): from 16 s (9 atoms, 7×7×7 k-mesh, 2 steps) to 19 s (9 atoms, 150 k-points, 7 steps) on 16 vCPUs (Intel Xeon), summing to 70 s.", "Our DFT code, r²SCAN single point with band energies (9 atoms, 392 k-points, bands at 115 k-points, spin-polarised): 24 s on 16 vCPUs (Intel Xeon).", "Our DFT code, r²SCAN single point with band energies, 2 runs (9 atoms, spin-polarised): 13 s (81 k-points, bands at 18 k-points) and 64 s (392 k-points, bands at 13 k-points) on 4 vCPUs (Intel Xeon).", "Our DFT code, r²SCAN+SOC single point with band energies, 2 runs (9 atoms, 81 k-points): 16 s (bands at 18 k-points) and 29 s (with a search for the band edges over many further k-points) on 16 vCPUs (Intel Xeon).", "Together these used 62 vCPU-minutes."]}}